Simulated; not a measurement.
{"formula": "La2AgO4", "space_group": "I4/mmm", "property": "electric field gradients and quadrupole couplings", "method": {"name": "r²SCAN", "program": "dft", "known_error": "In our tests on 74 crystals, 83 quadrupole couplings of various elements lay typically 10% from the measured ones, and within 25% four times in five, though small ones can be far off."}, "notes": ["The gradients are for atoms at rest. Vzz is the tensor's principal value of largest size. A coupling is the size of eQVzz/h, for the isotope's tabulated quadrupole moment Q (Stone, IAEA, INDC(NDS)-0833, 2021). A site's number counts its element's sites in the structure's order."], "caution": "Some of these results are doubtful; see the notes after them.", "structure": {"cell": {"a": 4.155, "c": 12.364}, "sites": [["Ag", "2a", 0, 0, 0], ["La", "4e", 0, 0, 0.349], ["O", "4c", 0, 0.5, 0], ["O", "4d", 0, 0.5, 0.25]], "relaxed_in": "r²SCAN", "starting_structure": "a calculated one from the Alexandria database"}, "values": {"sites": {"Ag": {"Vzz_1e21_V_per_m2": 12.4, "asymmetry": 0.0}, "La": {"Vzz_1e21_V_per_m2": 4.5, "asymmetry": 0.0, "Vzz_axis": "along c", "isotope": "139La", "quadrupole_coupling_size_MHz": 22.4, "highest_NQR_line_MHz": 4.81}, "O1": {"Vzz_1e21_V_per_m2": 14.6, "asymmetry": 0.03, "isotope": "17O", "quadrupole_coupling_size_MHz": 9.06, "highest_NQR_line_MHz": 2.72}, "O2": {"Vzz_1e21_V_per_m2": 0.13, "asymmetry": 0.0, "isotope": "17O", "quadrupole_coupling_size_MHz": 0.083, "highest_NQR_line_MHz": 0.025}}}, "ground_state": {"method": "r²SCAN", "program": "dft", "energy_above_hull_meV_per_atom": 0, "magnetic_order": "none"}, "notes_on_the_results": {"notes": ["At Ag, O1 and O2, a coarser mesh of k-points may change the gradient by up to a quarter, or by 0.04 × 10²¹ V/m² where it is small.", "The remaining notes are on the crystal's structure and ground state.", "By the formula's charges, there are holes on its Ag or its anions, which r²SCAN may spread too far. So the real crystal may have moments or a gap, as most other salts with such holes do in our calculations."]}, "run_times": {"this_property": ["r²SCAN single point with electric field gradients (7 atoms, 4,000 k-points): 9 s on 16 vCPUs (AMD EPYC).", "r²SCAN single point with electric field gradients (7 atoms, 1,728 k-points): 17 s on 4 vCPUs (AMD EPYC).", "Together these used 3.5 vCPU-minutes."]}}